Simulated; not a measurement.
{"formula": "FeSi4As4", "space_group": "P1", "property": "point defect", "of": {"defect": "Ge on As's site", "site": ["As", "1a", 0.3335, 0.2321, 0.7744]}, "method": {"name": "HSE06 supercell at one k-point, with the atoms held where r²SCAN left them after a search in PBEsol, and corrected for its size", "program": "VASP 6.6.1, with our DFT code for the band gap and the permittivities, and pydefect 0.10.1 for the correction"}, "notes": ["This method has missed carriers that trap themselves on low-spin Co in its oxides, so it may miss one on Fe here, and a level near a band edge may in truth be deeper.", "Only the nearest neighbours are listed, so longer bonds may be left out.", "HSE06 may make the gap of a non-magnetic compound of Fe far too wide, as it does pyrite's by over 1 eV, so levels may lie nearer one edge or both than is given.", "The remaining notes are on the crystal's structure and ground state.", "r²SCAN puts the magnetic metals Cr, Fe and Co too low in energy beside many of their compounds, so one that has been made can seem unstable, most of all where that element is among its competing phases.", "The gap in r²SCAN is typically 20 to 30% too narrow, by our tests."], "caution": "Some of these results are doubtful; see the notes after them.", "structure": {"cell": {"a": 5.073, "b": 5.781, "c": 6.3, "alpha": 85.16, "beta": 68.42, "gamma": 70.17}, "sites": [["Fe", "1a", 0, 0, 0], ["Si", "1a", 0.2402, 0.3536, 0.4351], ["Si", "1a", 0.3345, 0.6206, 0.8926], ["Si", "1a", 0.6936, 0.7943, 0.2132], ["Si", "1a", 0.8551, 0.98, 0.7082], ["As", "1a", 0.1617, 0.0223, 0.3142], ["As", "1a", 0.3335, 0.2321, 0.7744], ["As", "1a", 0.6372, 0.4163, 0.1194], ["As", "1a", 0.7621, 0.6573, 0.5694]], "relaxed_in": "r²SCAN", "starting_structure": "a calculated one from the Alexandria database"}, "values": {"host_band_gap_eV": 1.75}, "ground_state": {"method": "r²SCAN", "program": "our DFT code", "energy_above_hull_meV_per_atom": 82, "magnetic_order": "none"}, "notes_on_the_results": {"notes": ["Charges from +1 to −1 were calculated, in a supercell of 54 atoms whose images lie 9.8 Å apart. There, at one mean-value k-point, away from Γ, VASP relaxed ten defect structures with PBEsol, and then, with r²SCAN, the best at each charge that the defect held. A relaxation stops, often at its first step in the second functional, once it is predicted to gain under 4 meV more in the first or 8 meV in the second, and that gain is counted. One that runs out of steps may have up to 50 meV left. The size correction (after Kumagai and Oba) uses a static permittivity of 18 to 21 by axis. Of three sites it is on the one that is lowest at a charge of −1, by 0.02 and 0.08 eV in PBEsol. Its other charges were started only there, and on another site its levels may differ. Of the four sites that As has, only three were calculated.", "VASP then ran HSE06 on three of the defect's structures and on the perfect cell, with the atoms held. Those are the states that were stable in r²SCAN or might become so, and the hybrid hasn't tested any other charge. The valence-band top is the perfect cell's highest level, moved by r²SCAN's step from its k-point to the true top, and the gap of 1.7 eV is HSE06's by our DFT code.", "As the Fermi level rises through the gap, the defect's charge goes from 0 to −1. (0/−1) lies 1.00 eV above the valence-band top and 0.74 eV below the conduction-band bottom. No positive state was found to be stable in the gap (though the crossing (+1/0) lies only 0.33 eV inside the valence band).", "Counting from the valence-band top, the study from r²SCAN's energies, in the same gap, has (+1/0) at 0.26 eV; (0/−1) at 0.84 eV. Not all of that study's levels are settled.", "At a charge of −1, it has 3 Si at 2.36 to 2.43 Å and 1 Fe at 2.47 Å, where As had 3 Si at 2.36 to 2.44 Å and 1 Fe at 2.48 Å. At a charge of 0, with one unpaired electron and 80% of the atoms' spin on one Fe, it has 3 Si at 2.38 to 2.46 Å and 1 Fe at 2.42 Å, where As had 3 Si at 2.36 to 2.44 Å and 1 Fe at 2.48 Å.", "At a charge of +1, HSE06 leaves a force of 0.7 eV/Å, net of any in the perfect cell, on an atom of a localised state that misses being stable by 0.33 eV, so that state might gain up to some tenths of an eV by relaxing."], "on_the_method": {"known_error": "Only two deep acceptors' levels were checked, which were 0.06 and 0.13 eV deeper than measured."}}, "run_times": {"this_property": ["Our DFT code, r²SCAN single point (9 atoms, 75 k-points): 14 s on 4 vCPUs (AMD EPYC).", "Our DFT code, HSE06 single point with band energies (9 atoms, 120 k-points, bands at 8 k-points): 4.3 min on 16 vCPUs (AMD EPYC).", "Our DFT code, r²SCAN single point with band energies (9 atoms, 150 k-points, bands at 4 k-points): 14 s on 4 vCPUs (AMD EPYC).", "Our DFT code, r²SCAN DFPT Γ-point phonons, permittivity and Born charges with their ground state (9 atoms, 150 k-points, further k-points of its own for the field's response): 55 s on 16 vCPUs (AMD EPYC).", "pydefect, finite-size charge corrections, 12 runs: 2 to 3 s each on 4 vCPUs (AMD EPYC), summing to 25 s.", "Its runs, timed or not, include those on the perfect crystal, and the semilocal search for the defect's structures."]}}